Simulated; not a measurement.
{"formula": "YPSe2S2", "space_group": "P-1", "property": "phonon spectrum", "method": {"name": "harmonic phonons by finite displacements in r²SCAN+rVV10", "program": "The DFT code for the forces and phonopy 4.13 for the interpolation, with our own scripts for the force constants and sums", "known_error": "In our tests of r²SCAN on insulators without moments, the highest optical frequency at Γ, without any longitudinal shift, was typically 1.3% from the measured one (91 crystals) and the entropy at 298 K 1.2% (62), with nine in ten within about 6 and 4%, but one soft polar mode was 30% too low."}, "notes": ["The force constants are from frozen waves at 8 distinct wavevectors, on a superlattice that is at least 13 Å across.", "The LO–TO splitting is from Born charges and ε∞ found by perturbation theory with r²SCAN.", "The optical frequencies at Γ are without the shift of the longitudinal modes.", "The sums over the modes are given whether or not the crystal survives to each temperature, and leave out anharmonicity and thermal expansion.", "An instability between the calculated wavevectors could be missed, as could a weak one to a uniform strain.", "The Debye temperature is that of a Debye spectrum with the same mean frequency, and can lie far from the usual one, which rests on the sound waves.", "Wavevectors q are in the reciprocal axes of the conventional cell.", "The remaining notes are on the crystal's structure and ground state.", "The gap in r²SCAN+rVV10 is typically 20 to 30% too narrow, by our tests."], "caution": "Some of these results are doubtful; see the notes after them.", "structure": {"cell": {"a": 6.588, "b": 6.807, "c": 7.045, "alpha": 83.43, "beta": 87.92, "gamma": 81.14}, "sites": [["Y", "2i", 0.2125, 0.1965, 0.0688], ["P", "2i", 0.311, 0.7741, 0.7986], ["Se", "2i", 0.0827, 0.047, 0.7298], ["Se", "2i", 0.1228, 0.5377, 0.7613], ["S", "2i", 0.3917, 0.7741, 0.0797], ["S", "2i", 0.4368, 0.2481, 0.3703]], "relaxed_in": "r²SCAN+rVV10", "starting_structure": "a calculated one from the Open Quantum Materials Database"}, "values": {"has_imaginary_modes": false, "highest_frequency_cm-1": 605, "optical_frequencies_at_gamma_cm-1": [72, 74, 81, 83, 98, 100, 105, 122, 135, 139, 144, 149, 154, 162, 162, 168, 173, 187, 199, 200, 221, 241, 260, 271, 273, 330, 333, 419, 424, 513, 513, 586, 589], "highest_longitudinal_frequency_at_gamma_cm-1": 605, "frequencies_at_zone_boundary_cm-1": {"q = (0, 0, 1/2)": [20, 26, 38, 64, 71, 81, 84, 97, 102, 108, 111, 131, 137, 145, 154, 157, 164, 166, 171, 172, 188, 199, 199, 220, 241, 261, 270, 276, 332, 332, 418, 424, 513, 516, 585, 598], "q = (0, 1/2, 0)": [29, 40, 45, 61, 64, 82, 88, 102, 103, 109, 137, 139, 140, 148, 150, 156, 162, 170, 171, 173, 180, 187, 214, 215, 243, 259, 271, 271, 329, 330, 427, 433, 508, 509, 583, 589], "q = (1/2, 1/2, 1/2)": [30, 55, 62, 74, 78, 81, 86, 91, 110, 112, 122, 131, 135, 141, 152, 154, 163, 171, 176, 178, 183, 188, 217, 217, 243, 252, 272, 278, 329, 331, 426, 431, 503, 518, 587, 594], "q = (1/2, 1/2, 0)": [33, 59, 65, 68, 78, 83, 83, 90, 108, 112, 124, 127, 136, 141, 153, 157, 166, 173, 176, 176, 183, 188, 216, 218, 244, 253, 271, 278, 329, 332, 428, 432, 504, 519, 588, 592], "q = (1/2, 0, 1/2)": [36, 39, 55, 56, 65, 86, 93, 98, 109, 116, 121, 122, 133, 138, 146, 152, 156, 167, 178, 186, 187, 199, 203, 223, 245, 254, 271, 283, 330, 338, 423, 425, 513, 521, 587, 603], "q = (0, 1/2, 1/2)": [38, 41, 53, 60, 65, 77, 94, 97, 105, 105, 136, 138, 145, 146, 150, 154, 162, 167, 172, 174, 179, 185, 213, 215, 243, 259, 271, 272, 328, 330, 425, 429, 508, 510, 587, 590], "q = (1/2, 0, 0)": [40, 41, 49, 52, 81, 86, 91, 95, 111, 112, 115, 116, 135, 139, 147, 155, 155, 170, 177, 188, 188, 199, 204, 224, 246, 254, 271, 282, 329, 342, 417, 433, 516, 519, 592, 601]}, "dispersion_cm-1": {"(ζ, 0, 0)": {"ζ = 0": [0, 0, 0, 72, 75, 81, 83, 98, 100, 105, 122, 135, 139, 146, 152, 154, 163, 163, 173, 184, 187, 200, 201, 221, 241, 263, 271, 285, 330, 340, 419, 424, 513, 523, 589, 601], "ζ = 1/4*": [20, 25, 47, 63, 74, 85, 90, 92, 103, 105, 118, 128, 143, 145, 148, 153, 161, 168, 173, 183, 187, 200, 202, 222, 246, 257, 271, 283, 330, 341, 417, 429, 514, 521, 590, 601], "ζ = 1/2": [40, 41, 49, 52, 81, 86, 91, 95, 111, 112, 115, 116, 135, 139, 147, 155, 155, 170, 177, 188, 188, 199, 204, 224, 246, 254, 271, 282, 329, 342, 417, 433, 516, 519, 592, 601]}, "(0, ζ, 0)": {"ζ = 0": [0, 0, 0, 72, 78, 81, 83, 98, 100, 105, 122, 138, 139, 148, 150, 154, 163, 166, 169, 173, 188, 200, 207, 221, 241, 260, 271, 273, 330, 333, 424, 437, 513, 513, 586, 589], "ζ = 1/4*": [16, 22, 43, 64, 72, 83, 84, 97, 103, 107, 129, 135, 142, 147, 154, 155, 163, 166, 168, 174, 183, 195, 209, 219, 242, 260, 271, 272, 329, 332, 425, 435, 510, 511, 584, 589], "ζ = 1/2": [29, 40, 45, 61, 64, 82, 88, 102, 103, 109, 137, 139, 140, 148, 150, 156, 162, 170, 171, 173, 180, 187, 214, 215, 243, 259, 271, 271, 329, 330, 427, 433, 508, 509, 583, 589]}, "(0, 0, ζ)": {"ζ = 0": [0, 0, 0, 72, 75, 81, 83, 98, 100, 105, 122, 136, 139, 144, 150, 154, 163, 164, 171, 173, 187, 199, 200, 221, 241, 261, 271, 276, 330, 333, 419, 424, 513, 516, 589, 592], "ζ = 1/4*": [14, 18, 26, 68, 73, 81, 84, 97, 103, 104, 117, 134, 137, 146, 152, 155, 163, 165, 171, 172, 187, 198, 201, 221, 241, 261, 271, 276, 331, 333, 418, 424, 513, 516, 586, 596], "ζ = 1/2": [20, 26, 38, 64, 71, 81, 84, 97, 102, 108, 111, 131, 137, 145, 154, 157, 164, 166, 171, 172, 188, 199, 199, 220, 241, 261, 270, 276, 332, 332, 418, 424, 513, 516, 585, 598]}}, "density_of_states": {"bin_width_cm-1": 40, "percent_of_modes": [4, 10, 14, 16, 16, 6, 10, 1, 6, 0, 6, 0, 5, 0, 5, 0]}, "mean_frequency_cm-1": 218, "mean_frequency_by_element_cm-1": {"Y": 139, "P": 393, "Se": 143, "S": 244}, "debye_temperature_of_the_mean_frequency_K": 418, "widest_gap_cm-1": 75, "branch_groups": [{"branches": 24, "range_cm-1": [0, 224], "kinetic_energy_percent": {"Se": 45, "S": 26, "Y": 23}}, {"branches": 4, "range_cm-1": [241, 287], "kinetic_energy_percent": {"S": 73, "Se": 13, "Y": 12}}, {"branches": 2, "range_cm-1": [328, 342], "kinetic_energy_percent": {"S": 64, "P": 20, "Se": 16}}, {"branches": 2, "range_cm-1": [417, 437], "kinetic_energy_percent": {"P": 82, "Se": 15}}, {"branches": 2, "range_cm-1": [503, 529], "kinetic_energy_percent": {"P": 62, "S": 36}}, {"branches": 2, "range_cm-1": [583, 605], "kinetic_energy_percent": {"P": 60, "S": 40}}], "zero_point_energy_meV_per_atom": 40.5, "vibrational_free_energy_meV_per_atom": {"50 K": 40, "100 K": 36, "200 K": 17, "298 K": -11, "600 K": -137, "1000 K": -364}, "vibrational_entropy_J_per_K_mol_atoms": {"50 K": 4.2, "100 K": 11.3, "200 K": 23.1, "298 K": 31.5, "600 K": 47.8, "1000 K": 60.3}, "isochoric_heat_capacity_J_per_K_mol_atoms": {"50 K": 6.9, "100 K": 13.8, "200 K": 19.8, "298 K": 22.2, "600 K": 24.1, "1000 K": 24.6}, "isochoric_specific_heat_at_298_K_J_per_g_K": 0.389, "mean_on_site_force_constant_N_per_m": {"Y": 126, "P": 338, "Se": 128, "S": 151}, "rms_displacement_along_one_axis_at_298_K_Å": null, "rms_displacement_along_one_axis_at_0_K_Å": {"Y": 0.045, "P": 0.049, "Se": 0.047, "S": 0.058}, "rms_displacement_by_axis_at_298_K_Å": null}, "ground_state": {"method": "r²SCAN+rVV10", "program": "dft", "energy_above_hull_meV_per_atom": 22, "magnetic_order": "none"}, "notes_on_the_results": {"notes": ["The zone's boundary is listed only where a wave doubles the cell. The softest mode there has 49% of its kinetic energy on Se, 29% on Y and 14% on S.", "In the interpolation, a few waves near zero frequency give 11% of the atoms' mass-weighted mean square displacement when warm. So the displacements at 298 K are unsettled and may be far off, and those at 0 K and the sums at 50 to 200 K are less sure than the rest.", "The dispersion's lines are in the reciprocal axes of the conventional cell, and run from Γ up to the wave that doubles the primitive cell. A point with * is interpolated, which is least sure for the lowest branches, and can make a real mode imaginary. At ζ = 0 the longitudinal modes have their shift for that direction. Here the interpolation may well make the lowest modes too soft.", "The remaining notes are on the crystal's structure and ground state.", "Another structure of this formula, one from OQMD in space group P-1 too but with its atoms arranged differently, lies 17 meV per atom below the crystal."]}, "run_times": {"this_property": ["r²SCAN+rVV10 single point, 163 runs: from 7 s (12 atoms, 96 k-points) to 93 s (24 atoms, 48 k-points) on 16 vCPUs, summing to 63 min.", "r²SCAN DFPT permittivity and Born charges with their ground state (12 atoms, 48 k-points, further k-points of its own for the field's response): 2.8 min on 16 vCPUs (Intel Xeon).", "phonopy, phonon spectrum and thermal properties from given force constants (12 atoms): 7 s on 4 vCPUs (AMD EPYC).", "phonopy, phonon density of states from given force constants (12 atoms): 4 s on 4 vCPUs (AMD EPYC).", "phonopy, phonon dispersion from given force constants (12 atoms): 3 s on 4 vCPUs (AMD EPYC).", "Together these used 17 vCPU-hours."]}}